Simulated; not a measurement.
{"formula": "Ag2AuSb", "space_group": "I4/mmm", "property": "electric field gradients and quadrupole couplings", "method": {"name": "r²SCAN", "program": "dft", "known_error": "These runs use's own PAW data, which differ from the ground state's."}, "notes": ["The gradients are for atoms at rest. Vzz is the tensor's principal value of largest size. A coupling is the size of eQVzz/h, for the isotope's tabulated quadrupole moment Q (Stone, IAEA, INDC(NDS)-0833, 2021).", "Spin–orbit coupling is left out, which can move the gradients at and beside Au and Sb. In our tests it moved some heavy elements' by next to nothing, and Bi's in Bi₂Se₃ by over half."], "caution": "Some of these results are doubtful; see the notes after them.", "structure": {"cell": {"a": 4.193, "c": 8.833}, "sites": [["Ag", "4d", 0, 0.5, 0.25], ["Au", "2a", 0, 0, 0], ["Sb", "2b", 0, 0, 0.5]], "relaxed_in": "r²SCAN", "starting_structure": "a calculated one from the Alexandria database"}, "values": {"sites": {"Ag": {"Vzz_1e21_V_per_m2": -0.5, "asymmetry": 0.0}, "Au": {"Vzz_1e21_V_per_m2": 1.44, "asymmetry": 0.0, "Vzz_axis": "along c", "isotope": "197Au", "quadrupole_coupling_size_MHz": 19.1, "highest_NQR_line_MHz": 9.54}, "Sb": {"Vzz_1e21_V_per_m2": -2.08, "asymmetry": 0.0, "isotope": "121Sb", "quadrupole_coupling_size_MHz": 27.3, "highest_NQR_line_MHz": 8.2}}}, "ground_state": {"method": "r²SCAN", "program": "dft", "energy_above_hull_meV_per_atom": 102, "magnetic_order": "none"}, "notes_on_the_results": {"notes": ["At Au, a coarser mesh of k-points changes the gradient by 11%.", "By Löwdin's projections in the DFT code, Au's d orbitals hold 9.74 electrons, and dxy + dx²−y² − (dxz + dyz)/2 − dz² is −0.04, with z along the axis of Vzz. These counts move charge from anions to cations, so they compare only between sites with like neighbours, and to about 0.03 electron. A positive imbalance makes Vzz more positive, but uneven p orbitals, which aren't counted, often outweigh it.", "The gradient at Au is less sure than the known error says. Those of linear gold(I) were 11 to 38% too small, and those of square-planar gold(III) up to 1.9 mm/s off, most of all where the measured one is near zero.", "At Ag and Sb, a coarser mesh of k-points may change the gradient by up to a quarter, or by 0.04 × 10²¹ V/m² where it is small."]}, "run_times": {"this_property": ["r²SCAN single point with electric field gradients (4 atoms, 16,000 k-points): 45 s on 4 vCPUs (Intel Xeon).", "r²SCAN single point with electric field gradients on a coarser k-mesh as a check (4 atoms, 5,488 k-points): 54 s on 4 vCPUs (Intel Xeon).", "r²SCAN single point (4 atoms, 3,200 k-points): 17 s on 4 vCPUs (AMD EPYC).", "Together these used 7.7 vCPU-minutes."]}}